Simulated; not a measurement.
{"formula": "SrCoGe2O6", "space_group": "C2/c", "property": "band gap and magnetic moments under pressure", "method": {"name": "r²SCAN+U (U = 2.3 eV on Co), from cells of slightly less and more volume with the shape and atoms relaxed, at 0 K", "program": "dft", "known_error": "In our tests of r²SCAN on nine mostly stiff crystals without moments, the gap's dE/d ln V was on average 1.0 eV from the measured one and its dE/dP 7 meV per GPa, though a soft crystal's error per GPa can be many times that, and those tests say nothing of a magnet's slopes."}, "notes": ["The remaining notes are on the crystal's structure and ground state.", "In our tests on oxides, the gap in r²SCAN with a U missed measured ones by 0.5 eV on average, and was about as often too wide as too narrow.", "r²SCAN+U can choose the wrong magnetic order, or give one to a crystal that really has none."], "caution": "Some of these results are doubtful; see the notes after them.", "values": {"gap_slope_with_pressure_meV_per_GPa": -1.0, "gap_slope_with_log_volume_eV": 0.1, "least_direct_gap_slope_with_log_volume_eV": 0.15, "log_moment_slope_with_log_volume": 0.01, "hydrostatic_bulk_modulus_GPa": 108}, "structure": {"cell": {"a": 10.264, "b": 9.273, "c": 5.501, "beta": 105.53}, "sites": [["Sr", "4e", 0, 0.1947, 0.25], ["Co", "4e", 0, 0.5917, 0.25], ["Ge", "8f", 0.2188, 0.0961, 0.789], ["O", "8f", 0.1071, 0.4161, 0.1325], ["O", "8f", 0.1452, 0.0201, 0.0206], ["O", "8f", 0.1444, 0.2597, 0.6896]], "relaxed_in": "r²SCAN+U (U = 2.3 eV on Co)", "starting_structure": "a calculated one from the Materials Cloud three-dimensional crystals database, as copied in the data set Massive Atomic Diversity"}, "ground_state": {"method": "r²SCAN+U", "program": "dft", "energy_above_hull_meV_per_atom": 0, "band_gap_eV": 2.77, "magnetic_order": "antiferromagnetic"}, "notes_on_the_results": {"notes": ["With 2% less and more volume (steps of 0.02 in ln V), and the shape and atoms relaxed, in the same magnetic order, the pressure changes by +2.27 and −2.06 GPa, which is a bulk modulus of 108 GPa. Each 1% of volume changes a by 0.30%, b by 0.42% and c by 0.33%, and the angles too.", "The r²SCAN+U gap changes by −1 meV when squeezed and by +3 meV when stretched, so dE/d ln V is 0.10 eV and dE/dP is −1.0 meV per GPa. The two sides differ, so that slope is rough.", "The least direct gap changes by −2 meV when squeezed and by +4 meV when stretched, so its dE/d ln V is 0.15 eV and its dE/dP is −1.4 meV per GPa.", "The integral of the spin density's size, which is 0.30 μB per atom, changes by −0.01% when squeezed and by +0.01% when stretched, so d ln m/d ln V is 0.01.", "A slope of under 1 eV in the volume is within the method's error, so even its sign is unsure."]}, "run_times": {"this_property": ["r²SCAN+U relaxation in a fixed cell, 7 runs (40 atoms, 84 k-points, spin-polarised): from 68 s (2 steps) to 3.1 min (5 steps) on 16 vCPUs (AMD EPYC), summing to 15 min.", "r²SCAN+U single point with band energies, 3 runs (40 atoms, 84 k-points, spin-polarised): from 68 s to 78 s (both of those: bands at 56 k-points) on 16 vCPUs (AMD EPYC), summing to 3.7 min.", "Together these used 5.1 vCPU-hours."]}}